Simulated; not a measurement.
{"formula": "VCo2Ir", "space_group": "P4/mmm", "property": "optical response and colour of a metal", "method": {"name": "r²SCAN", "program": "dft", "known_error": "In our tests on 21 metals, its reflectance near 633 nm missed the measured one by 4 percentage points in the median, but by 19 to 28 in copper, TiN and AuAl₂, and in an earlier test by 38 in VN."}, "notes": ["The spectrum is that of independent particles, without local fields or spin–orbit coupling. The free electrons' damping isn't calculated, but taken as 0.1 eV. The transitions between bands are smeared by 0.1 eV, and their lifetimes, which would smooth peaks and dips, are left out.", "A reflectance is a flat surface's at normal incidence, and the colour is that of its mirror reflection in daylight. They and ε are means over polarisations. The film is free-standing and has that mean ε, and the sunlight is AM1.5G. The sphere is far smaller than the wavelength, and a value for a range is a mean over photon energy.", "These are the figures of the magnetic order that is given, and can change much with that order. The plasma energy and colour can be far off if the moments are false.", "The lowest plasmon is taken as the first energy at which ε₁ rises through zero with an ε₂ under 2, or under 5 if that zero is sharp.", "The remaining notes are on the crystal's structure and ground state.", "r²SCAN puts the magnetic metals Cr, Fe and Co too low in energy beside many of their compounds, so one that has been made can seem unstable, most of all where that element is among its competing phases.", "r²SCAN can give a metal moments that are too large, or that the real one lacks, and can choose the wrong order."], "values": {"unscreened_plasma_energy_of_free_electrons_eV": 4.54, "least_unscreened_plasma_energy_over_polarisations_eV": 4.47, "polarisation_of_plasmon_and_onset": "none, as they are those of the mean ε", "lowest_plasmon_eV": null, "interband_onset_eV": null, "reflectance_percent": {"450 nm": 67, "550 nm": 69, "633 nm": 67, "650 nm": 67}, "permittivity_at_633_nm": {"ε1": 0.85, "ε2": 50}, "interband_ε2": {"0.5 eV": 70, "0.75 eV": 69, "1 eV": 44, "1.25 eV": 46, "1.5 eV": 52, "2 eV": 50, "3 eV": 27, "5 eV": 7.6}, "colour_CIELAB": {"L*": 86, "a*": -1, "b*": 1, "C*": 1}, "sunlight_absorbed_by_an_opaque_piece_percent": 33, "daylight_through_a_10_nm_film_percent": 8, "width_of_hyperbolic_range_eV": 0.0, "absorption_of_a_small_sphere_in_water_um2_per_um3": {"400 to 700 nm": 7.1, "700 to 1350 nm": 2.5}, "mean_interband_ε2_from_800_to_2500_nm": 54}, "structure": {"cell": {"a": 3.624, "c": 3.666}, "sites": [["V", "1a", 0, 0, 0], ["Co", "2e", 0, 0.5, 0.5], ["Ir", "1c", 0.5, 0.5, 0]], "relaxed_in": "r²SCAN", "starting_structure": "a calculated one from the Alexandria database"}, "ground_state": {"method": "r²SCAN", "program": "dft", "energy_above_hull_meV_per_atom": 79, "magnetic_order": "ferrimagnetic"}, "notes_on_the_results": {"notes": ["The free electrons' plasma energy is 4.54 eV (4.5 across c and 4.7 along c). The mean ε₁ first rises through zero at 0.91 eV, but with an ε₂ of 50 that is too damped to count as a plasmon. The mean ε has no plasmon up to 24 eV.", "Up to 8 eV, the mean ε₂ of the transitions between bands has a local peak of 58 at 1.6 eV. It is already over 1 at 0.3 eV, the lowest energy that is looked at, so no onset is given.", "At 633 nm, by axis, ε is 3.4 + 54i across c and −4.3 + 41i along c.", "The absorption of a small sphere of it in water has no strong, clear peak between 0.5 and 5 eV, but rises to 61 μm² per μm³ by 5 eV. The sphere's plasmon needs ε₁ near −3.5 and a small ε₂.", "From 1.63 eV to 2.01 eV, ε₁ is negative for one polarisation and positive for another, and that is the widest of several such stretches. But to count as hyperbolic it has to be larger in size than ε₂ in both, and no such range is 0.05 eV wide. Within that stretch it comes nearest at 1.75 eV, where ε is 7.2 + 55i across c and −6.5 + 50i along c."]}, "run_times": {"this_property": ["r²SCAN single point with independent-particle optics (4 atoms, 4,312 k-points, 2,156-point k-mesh for the optics, 70 bands, k·p interpolation between the k-points, spin-polarised): 2.0 min on 4 vCPUs (AMD EPYC)."]}}